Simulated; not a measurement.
{"material": "amorphous SiO₂/largely crystalline HfO₂ with an oxide layer of 75% In and 25% La", "family": "dipole layers between amorphous silica and largely crystalline hafnia", "design": {"dopant": "La", "codopant": "In", "share": 75}, "added_cations_1e14_per_cm2": {"In": 5.44, "La": 1.81}, "method": "Learned potentials made this structure. NEP89 quenched the two films, and PET-MAD relaxed them, and then, with every mass set to 25 u, melted the middle of the stack at 5000 K, held it at 3200 K for 4.5 ps, cooled it to 1400 K in 9 ps and then to 100 K, and relaxed it. r²SCAN at 500 eV (PAW, Γ point, dipole correction) then relaxed it for up to 12 steps, towards 0.12 eV/Å. Atoms tagged 0 stayed where the potentials put them, and those tagged 2 moved as one body. The undoped stacks' and crystalline oxides' values were calculated beforehand in the DFT code, with the same PAW files. A threshold shift is the vacuum step of a blank, which is the same stack with a layer of HfO₂, less this stack's.", "check_against_measurements": "This method missed its check: for six elements, differences between mean shifts were 0.32 V off, where 0.25 was allowed and predicting no change gives 0.44. That supports a large change's direction, and not its size. The other quantities are unchecked. No measured shift was compared for In.", "limits": "There is no silicon channel, gate metal or fixed charge, and the layer was put at the interface by hand. The potentials have no explicit long-range electrostatics. PET-MAD's energies favour large dipoles more than r²SCAN's do, so it probably exaggerates differences between layers. The slab's free faces can set its gap. The melt's height is fixed by an assumed volume for each oxide, which the added thickness mostly repeats.", "note": "This is one small glass. Its step scatters from glass to glass by 0.6 to 1.2 V, depending on the layer, so only the mean of many is a prediction. A state's shares are as the DFT code divides it among the atoms, and another division would give other shares.", "zero_of_the_shifts": "The blank only adds HfO₂ to HfO₂, which should shift nothing, yet its vacuum step lies 0.26 ± 0.05 V from that of the stack with no layer, for an unknown cause. So the zero of these shifts is unsure by about that much, and those from the blank were mostly more negative than the measured ones. This layer's mean shift is negative from the blank and positive from the stack with no layer, so the calculation doesn't show which way it moves a threshold.", "threshold_shift_of_all_cells_V": {"mean": -0.252, "standard_error": 0.069, "cells": 127, "mean_from_the_stack_with_no_layer": 0.016}, "r2SCAN": {"vacuum_step_hafnia_less_silica_eV": -2.412, "slab_gap_eV": 2.66, "highest_filled_state_shares": {"O": 0.94, "Si": 0.03, "Hf": 0.0, "In": 0.0, "La": 0.02}, "lowest_empty_state_shares": {"O": 0.56, "Si": 0.04, "Hf": 0.06, "In": 0.33, "La": 0.01}, "threshold_shift_V": 0.506, "largest_force_left_eV_per_angstrom": 0.076, "dopants": {"In": {"effective_coordination_number": 4.34, "oxygen_bond_angstrom": 2.092, "share_of_its_oxygens_on_Si": 0.58, "share_of_its_oxygens_on_Hf": 0.5}, "La": {"effective_coordination_number": 5.09, "oxygen_bond_angstrom": 2.42, "share_of_its_oxygens_on_Si": 0.7, "share_of_its_oxygens_on_Hf": 0.3}}, "Si_O_Si_bridges": 38, "oxygens_on_one_Si": 20, "O_O_bonds": 0}, "structure_from_the_learned_potentials": {"cell_angstrom": [10.5, 10.5, 29.0], "elements": "O O O O O Si O Si O O O O Si O Si O Si O Si O O O O Si O Si Si Si O Si O O O Si O Si Si O Si Si O O Si O O Si O Si O O O O O O O Si Si O O O O Si O O O O O O Si O O Si O Hf O O O O Hf Hf O O Hf O O Hf O O Hf O Hf O O O O O Hf O Hf O O O O O O O Hf O O O Hf Hf Hf O O Hf O Hf Hf O O O Hf Hf Hf O O O O O O Hf Hf Hf O O Hf O O O O O O Hf In O La O O O In O O In La O O O In In In O O O", "tags": "00010111010101100110000000010110111000000010110111001100010111111011110112222121121122112121222212112222122121122112121222111122211211121111121211111111111111111111", "positions_angstrom": [[1.98, 3.914, 7.816], [7.871, 2.614, 7.934], [5.545, 5.747, 6.438], [5.853, 7.392, 14.031], [4.013, 0.08, 5.857], [1.165, 1.548, 11.97], [6.052, 4.913, 10.078], [0.582, 4.376, 13.264], [9.98, 6.447, 5.056], [7.819, 1.461, 12.486], [4.756, 4.007, 8.205], [4.306, 7.307, 9.424], [0.583, 4.335, 8.545], [8.398, 9.581, 11.852], [3.596, 6.486, 10.618], [0.914, 9.46, 8.795], [7.845, 2.907, 6.319], [0.556, 3.078, 12.293], [2.086, 0.016, 9.443], [8.814, 4.104, 5.797], [8.344, 1.584, 5.483], [6.611, 7.559, 8.115], [1.002, 4.284, 5.402], [5.262, 9.753, 6.474], [1.362, 9.98, 6.281], [8.335, 0.04, 6.005], [10.143, 5.045, 5.896], [8.888, 0.567, 11.668], [5.351, 8.254, 5.85], [6.188, 0.838, 15.283], [10.368, 0.648, 12.373], [2.798, 0.661, 8.109], [1.54, 8.532, 15.843], [8.75, 5.47, 15.267], [2.448, 1.235, 12.909], [9.176, 7.733, 5.694], [5.084, 4.227, 6.636], [10.095, 8.07, 6.991], [2.203, 3.553, 6.228], [0.196, 9.522, 7.346], [6.27, 3.27, 6.068], [4.989, 9.603, 8.061], [4.346, 7.663, 13.355], [9.394, 0.018, 7.261], [8.855, 1.165, 10.112], [4.759, 3.94, 9.795], [2.123, 1.965, 5.923], [0.631, 6.353, 10.903], [6.242, 8.878, 10.353], [4.807, 2.499, 10.462], [6.756, 10.362, 6.345], [8.835, 9.25, 5.076], [3.548, 4.891, 10.375], [4.487, 6.651, 12.045], [10.26, 2.956, 8.718], [2.582, 0.539, 6.51], [6.294, 7.138, 6.567], [3.244, 9.897, 10.355], [7.734, 7.048, 5.886], [8.878, 7.085, 15.235], [8.338, 3.707, 10.399], [7.252, 4.696, 11.096], [5.247, 0.86, 13.963], [0.443, 5.738, 12.424], [1.44, 1.235, 10.386], [10.331, 5.324, 7.499], [7.768, 6.081, 11.687], [0.751, 5.051, 9.947], [8.798, 2.571, 9.293], [1.773, 7.59, 20.367], [3.7, 4.014, 5.819], [5.482, 8.368, 9.031], [6.869, 9.871, 15.526], [1.79, 7.353, 22.416], [5.288, 0.67, 23.944], [0.04, 0.984, 22.118], [5.287, 3.477, 23.882], [1.451, 9.638, 18.929], [8.791, 2.103, 22.411], [6.211, 4.243, 16.734], [7.265, 7.886, 17.931], [1.788, 0.671, 23.939], [3.319, 5.165, 18.634], [3.426, 7.198, 18.363], [5.292, 8.73, 23.89], [5.291, 7.354, 22.421], [1.763, 4.312, 14.303], [9.042, 9.96, 19.646], [3.541, 10.019, 23.516], [1.616, 4.687, 19.315], [0.042, 10.021, 23.514], [9.034, 4.747, 19.728], [3.54, 0.985, 22.124], [8.79, 5.918, 23.941], [5.285, 5.917, 23.944], [7.044, 8.762, 21.939], [5.211, 1.442, 18.476], [0.04, 6.237, 22.122], [8.694, 0.971, 18.324], [5.285, 8.09, 20.184], [1.788, 5.917, 23.937], [3.54, 6.238, 22.121], [1.786, 3.478, 23.877], [7.039, 6.238, 22.129], [1.641, 2.095, 20.265], [3.533, 3.507, 21.927], [0.037, 4.766, 23.506], [4.847, 3.899, 15.133], [0.04, 8.758, 21.936], [10.131, 7.408, 18.091], [0.153, 3.416, 19.822], [3.536, 4.767, 23.508], [5.289, 2.103, 22.415], [8.742, 2.224, 20.245], [3.432, 6.753, 14.364], [7.041, 10.02, 23.52], [3.802, 0.132, 19.027], [1.789, 2.102, 22.408], [7.113, 8.884, 19.763], [1.793, 8.728, 23.885], [8.788, 3.479, 23.88], [0.035, 3.508, 21.923], [8.468, 6.214, 18.504], [2.991, 7.272, 16.248], [0.028, 8.536, 19.77], [5.094, 1.07, 16.497], [7.038, 3.512, 21.929], [7.04, 0.988, 22.13], [8.792, 8.73, 23.893], [6.558, 3.979, 12.441], [4.409, 8.695, 16.186], [7.038, 4.768, 23.513], [7.206, 3.558, 19.873], [3.365, 8.735, 19.746], [6.699, 0.103, 18.815], [8.795, 0.671, 23.941], [6.252, 8.029, 16.03], [10.375, 2.146, 18.242], [8.707, 5.022, 16.838], [7.126, 2.563, 18.053], [5.526, 2.411, 20.238], [3.548, 8.761, 21.934], [8.639, 7.466, 20.246], [8.791, 7.357, 22.422], [1.792, 1.099, 18.429], [2.119, 7.038, 10.909], [4.87, 0.46, 11.491], [5.567, 6.124, 16.517], [7.268, 4.87, 14.871], [7.194, 2.14, 15.439], [10.029, 8.541, 16.293], [4.48, 3.591, 17.887], [10.021, 7.363, 10.433], [2.907, 3.518, 15.748], [3.142, 0.115, 14.832], [9.393, 10.347, 16.897], [9.616, 4.436, 14.235], [6.655, 5.124, 18.705], [5.474, 5.264, 13.69], [7.901, 2.99, 13.718], [8.11, 7.902, 10.858], [3.915, 9.145, 13.107], [2.602, 5.316, 16.821], [2.34, 1.704, 16.522]]}, "structure_after_r2SCAN": {"cell_angstrom": [10.5, 10.5, 29.0], "elements": "O O O O O Si O Si O O O O Si O Si O Si O Si O O O O Si O Si Si Si O Si O O O Si O Si Si O Si Si O O Si O O Si O Si O O O O O O O Si Si O O O O Si O O O O O O Si O O Si O Hf O O O O Hf Hf O O Hf O O Hf O O Hf O Hf O O O O O Hf O Hf O O O O O O O Hf O O O Hf Hf Hf O O Hf O Hf Hf O O O Hf Hf Hf O O O O O O Hf Hf Hf O O Hf O O O O O O Hf In O La O O O In O O In La O O O In In In O O O", "tags": "00010111010101100110000000010110111000000010110111001100010111111011110112222121121122112121222212112222122121122112121222111122211211121111121211111111111111111111", "positions_angstrom": [[1.98, 3.914, 7.816], [7.871, 2.614, 7.934], [5.545, 5.747, 6.438], [5.965, 7.482, 13.847], [4.013, 0.08, 5.857], [1.127, 1.579, 11.913], [6.059, 4.957, 10.026], [0.603, 4.424, 13.14], [9.98, 6.447, 5.056], [7.796, 1.446, 12.434], [4.756, 4.007, 8.205], [4.256, 7.296, 9.3], [0.583, 4.335, 8.545], [8.367, 9.568, 11.8], [3.588, 6.504, 10.532], [0.914, 9.46, 8.795], [7.845, 2.907, 6.319], [0.5, 3.11, 12.197], [2.085, 0.013, 9.434], [8.814, 4.104, 5.797], [8.344, 1.584, 5.483], [6.611, 7.559, 8.115], [1.002, 4.284, 5.402], [5.262, 9.753, 6.474], [1.362, 9.98, 6.281], [8.335, 0.04, 6.005], [10.143, 5.045, 5.896], [8.862, 0.553, 11.613], [5.351, 8.254, 5.85], [6.214, 0.922, 15.11], [10.338, 0.666, 12.304], [2.798, 0.661, 8.109], [1.65, 8.522, 15.667], [8.79, 5.522, 15.12], [2.373, 1.304, 12.901], [9.176, 7.733, 5.694], [5.084, 4.227, 6.636], [10.095, 8.07, 6.991], [2.203, 3.553, 6.228], [0.196, 9.522, 7.346], [6.27, 3.27, 6.068], [4.989, 9.603, 8.061], [4.449, 7.721, 13.189], [9.394, 0.018, 7.261], [8.824, 1.147, 10.064], [4.766, 3.966, 9.785], [2.123, 1.965, 5.923], [0.632, 6.412, 10.84], [6.2, 8.838, 10.341], [4.837, 2.53, 10.453], [6.756, 10.362, 6.345], [8.835, 9.25, 5.076], [3.545, 4.899, 10.365], [4.564, 6.727, 11.88], [10.26, 2.956, 8.718], [2.582, 0.539, 6.51], [6.294, 7.138, 6.567], [3.248, 9.907, 10.344], [7.734, 7.048, 5.886], [8.906, 7.138, 15.098], [8.344, 3.7, 10.374], [7.264, 4.713, 11.028], [5.26, 0.926, 13.81], [0.421, 5.809, 12.359], [1.433, 1.245, 10.349], [10.331, 5.324, 7.499], [7.812, 6.079, 11.633], [0.752, 5.08, 9.93], [8.801, 2.566, 9.271], [1.792, 7.67, 20.163], [3.7, 4.014, 5.819], [5.457, 8.35, 9.001], [6.912, 9.963, 15.368], [1.809, 7.436, 22.208], [5.306, 0.753, 23.735], [0.058, 1.066, 21.909], [5.305, 3.56, 23.673], [1.474, 9.696, 18.707], [8.809, 2.186, 22.202], [6.241, 4.309, 16.555], [7.299, 7.954, 17.755], [1.806, 0.753, 23.73], [3.33, 5.198, 18.45], [3.467, 7.223, 18.192], [5.31, 8.813, 23.681], [5.31, 7.437, 22.212], [1.842, 4.372, 14.108], [9.067, 10.032, 19.429], [3.559, 10.102, 23.307], [1.616, 4.736, 19.117], [0.06, 10.104, 23.305], [9.052, 4.815, 19.546], [3.558, 1.067, 21.915], [8.809, 6.0, 23.732], [5.304, 5.999, 23.735], [7.062, 8.845, 21.73], [5.217, 1.509, 18.29], [0.058, 6.319, 21.913], [8.709, 1.018, 18.084], [5.313, 8.153, 19.993], [1.807, 6.0, 23.728], [3.558, 6.32, 21.912], [1.805, 3.56, 23.668], [7.058, 6.321, 21.92], [1.642, 2.157, 20.071], [3.552, 3.59, 21.718], [0.056, 4.849, 23.297], [4.896, 3.938, 14.996], [0.058, 8.84, 21.727], [10.156, 7.469, 17.899], [0.149, 3.476, 19.61], [3.554, 4.85, 23.299], [5.307, 2.185, 22.206], [8.762, 2.288, 20.045], [3.588, 6.74, 14.196], [7.06, 10.103, 23.311], [3.825, 0.184, 18.84], [1.807, 2.185, 22.199], [7.136, 8.962, 19.55], [1.812, 8.811, 23.676], [8.807, 3.561, 23.671], [0.053, 3.591, 21.714], [8.486, 6.284, 18.324], [3.12, 7.278, 16.067], [0.051, 8.607, 19.554], [5.118, 1.139, 16.326], [7.056, 3.594, 21.72], [7.058, 1.071, 21.921], [8.81, 8.812, 23.684], [6.566, 3.991, 12.358], [4.499, 8.734, 16.03], [7.056, 4.85, 23.304], [7.23, 3.62, 19.668], [3.395, 8.784, 19.54], [6.718, 0.174, 18.612], [8.813, 0.754, 23.732], [6.348, 8.105, 15.827], [10.381, 2.2, 18.038], [8.741, 5.072, 16.69], [7.142, 2.638, 17.864], [5.548, 2.474, 20.054], [3.567, 8.843, 21.725], [8.664, 7.541, 20.054], [8.81, 7.439, 22.213], [1.801, 1.167, 18.238], [2.128, 7.073, 10.865], [4.967, 0.459, 11.383], [5.594, 6.197, 16.329], [7.313, 4.937, 14.721], [7.233, 2.206, 15.285], [10.132, 8.582, 16.086], [4.504, 3.636, 17.723], [10.027, 7.429, 10.367], [2.956, 3.552, 15.551], [3.157, 0.133, 14.711], [9.456, 10.382, 16.698], [9.676, 4.466, 14.147], [6.675, 5.203, 18.534], [5.507, 5.324, 13.56], [7.988, 3.041, 13.573], [8.097, 7.9, 10.772], [3.953, 9.188, 13.004], [2.635, 5.346, 16.64], [2.359, 1.766, 16.35]]}, "run_times": ["melt and quench of 2 cells with the learned potential PET-MAD, 64 runs (164 atoms): 2,007 to 5,425 s each on 4 vCPUs (AMD EPYC, Intel Xeon).", "r²SCAN relaxation, 127 runs (164 atoms): 134 to 1,088 s each on 16 vCPUs (AMD EPYC, Intel Xeon).", "HSE06 single point, 4 runs (164 atoms): 428 to 749 s each on 16 vCPUs (AMD EPYC)."]}